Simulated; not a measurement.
{"formula": "CuCoO3", "space_group": "R-3", "property": "relaxed structure and formation energy", "method": {"name": "r²SCAN+U (U = 2.3 eV on Co)", "program": "dft", "known_error": "On oxides and halides with a U in our tests, it missed measured formation enthalpies by 0.03 eV per atom and volumes by 1% on average. Its competing phases and elements may have used any of our builds. Put on one zero, their energies agreed within 0.13 meV per atom in nine of ten, but about one magnetic run in fifty ended in another state."}, "notes": ["A learned potential took the relaxation's first steps, and DFT finished it. No distortion of lower symmetry was looked for, except any that an order of spins or orbitals brings, so the crystal may be unstable against one.", "The hull is built from a list of measured and predicted phases of these elements, in the same method. Most of those were relaxed by a learned potential and then loosely by DFT, which in a few left the potential's cell as it was.", "The energies of the metals with a U, and of O₂, F₂ and Cl₂, each have a shift that is fitted to measured formation enthalpies.", "The formation energy is relative to fcc Cu, Co's fitted energy and O₂'s fitted energy.", "Our list of phases has no other structure of this formula, so none was compared.", "r²SCAN binds monovalent Cu in oxides too weakly against divalent Cu and the metal, by about 0.1 eV for each Cu atom in our test against measurement. So it makes Cu₂O unstable against CuO and Cu, though the real one is stable.", "r²SCAN+U can choose the wrong magnetic order, or give one to a crystal that really has none."], "caution": "Some of these results are doubtful; see the notes after them.", "structure": {"cell": {"a": 4.849, "c": 13.229}, "sites": [["Cu", "6c", 0, 0, 0.1468], ["Co", "6c", 0, 0, 0.3441], ["O", "18f", 0.0096, 0.3091, 0.253]], "relaxed_in": "r²SCAN+U (U = 2.3 eV on Co)", "before_relaxation": {"source": "a calculated one from the Alexandria database", "space_group": "C2/m", "cell": {"a": 4.954, "b": 8.462, "c": 5.296, "beta": 115.61}, "sites": [["Cu", "4i", 0.1865, 0, 0.3665], ["Co", "4g", 0, 0.3316, 0], ["O", "4i", 0.2637, 0, 0.7685], ["O", "8j", 0.2205, 0.32, 0.7911]]}}, "values": {"formation_energy_eV_per_atom": -0.922, "energy_above_hull_meV_per_atom": 40, "band_gap_eV": 1.01, "gap_is_direct": false, "least_direct_gap_eV": 1.1, "density_g_per_cm3": 6.31, "volume_Å3_per_atom": 8.98, "magnetic_order": "antiferromagnetic", "kind_of_order_is_decided_in_this_method": true, "net_moment_μB_per_formula_unit": 0.0, "dimensions_of_bonding": 3, "is_polar": false, "nearest_neighbours_Å": {"Co–O": 1.9, "Cu–O": 1.94}, "neighbours": {"Cu": "6 O (3 at 1.94 and 3 at 2.04 Å) [CuO₆ octahedron, angles 78 to 101°]", "Co": "6 O (3 at 1.90 and 3 at 1.91 Å) [CoO₆ octahedron, angles 84 to 98°]", "O": "2 Co at 1.90 and 1.91 Å and 2 Cu at 1.94 and 2.04 Å"}, "shortest_distances_of_other_pairs_Å": {"Cu–Co": 2.61, "Co–Co": 2.81, "Cu–Cu": 2.85}, "lowest_mixture_of_other_formulas": [{"formula": "Cu3O4", "space_group": "P2_1/c", "share_of_atoms": 0.467, "formation_energy_eV_per_atom": -0.753, "structure_is_by_analogy": true}, {"formula": "Co3O4", "space_group": "Fd-3m", "share_of_atoms": 0.467, "formation_energy_eV_per_atom": -1.309, "structure_is_from": "the Materials Project"}, {"formula": "O2", "share_of_atoms": 0.067}], "energy_above_that_mixture_meV_per_atom": 40}, "notes_on_the_results": {"notes": ["One compound that might be among its lowest competing phases, Cu₅Co₁₉O₃₂ (structure by analogy, space group R3m, with 56 atoms in its primitive cell), went uncalculated, so the energy above the hull may be too low.", "The crystal's relaxation began in space group C2/m with 10 atoms in the primitive cell, and didn't keep that symmetry, though it ended within 0.03 Å of some that it had lacked.", "Through its 6 O, Cu shares a face with 1 Co, edges with 3 Cu, and corners with 9 Co. Through its 6 O, Co shares a face with 1 Cu, edges with 3 Co, and corners with 9 Cu.", "Occupations of the d shells' natural orbitals, out of 1 for each spin, with U = 2.3 eV on Co: Co, majority 0.99, 0.97 × 2, 0.36 × 2 and minority 0.98, 0.97 × 2, 0.33 × 2.", "The band gap is indirect, from the zone-boundary point k = (0.5, 0, 0.5) to the zone-boundary point k = (0, 0.5, 1). The least direct gap lies at a point near k = (0.47, −0.19, 0.09). Here k is in the reciprocal axes of the conventional cell.", "The crystal has moments on Cu, which has no U, and in our tests on such compounds the gap in r²SCAN+U was typically a third of HSE06's."]}, "run_times": {"relaxation_and_ground_state": ["The learned potential PET-OMat, first guess at the structure, which DFT may not use (10 atoms): 11 s on 4 vCPUs (AMD EPYC).", "r²SCAN+U single point, 22 runs (10 atoms): from 10 s (96 k-points, spin-polarised) to 24 s (84 k-points, spin-polarised) on 4 vCPUs (AMD EPYC), summing to 6.2 min.", "r²SCAN+U single point, 40 runs (spin-polarised): from 8 s (20 atoms, 96 k-points, light settings) to 74 s (20 atoms, 500 k-points) on 16 vCPUs (AMD EPYC), summing to 15 min.", "r²SCAN+U search for the lowest filling of the orbitals, 2 runs (10 atoms, 3×3×3 k-mesh, spin-polarised, light settings): 56 s to 2.7 min each on 4 vCPUs (AMD EPYC).", "r²SCAN+U relaxation, 11 runs (spin-polarised): from 20 s (20 atoms, 96 k-points, 2 steps) to 62 s (10 atoms, 448 k-points, 9 steps) on 16 vCPUs (AMD EPYC), summing to 7.3 min.", "r²SCAN+U single point, 2 runs (20 atoms, spin-polarised, light settings): 44 s (108 k-points) and 3.3 min (96 k-points) on 16 vCPUs (AMD EPYC).", "r²SCAN+U relaxation (10 atoms, 448 k-points, spin-polarised, 10 steps): 10 min on 16 vCPUs (AMD EPYC).", "r²SCAN+U single point with band energies, 3 runs (10 atoms, 448 k-points, spin-polarised): from 32 s (bands at 125 k-points) to 45 s (bands at 373 k-points) on 16 vCPUs (AMD EPYC), summing to 1.8 min.", "Together these used 11 vCPU-hours."]}}